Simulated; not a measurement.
{"formula": "CsLiSe", "space_group": "P4/nmm", "property": "band gap", "method": {"name": "HSE06, without phonons or spin–orbit coupling, but for the values that name the coupling", "program": "dft", "known_error": "In our tests on 150 semiconductors to which it gave 1 to 4 eV, HSE06 missed the measured gap by 0.3 eV on average, and was up to about 1 eV too narrow in ionic ones."}, "notes": ["The change that spin–orbit coupling makes to the gap is from HSE06 made self-consistent with it.", "In our tests on 16 gaps under 4 eV, HSE06 with the coupling was 0.2 eV narrower than measured on average, and it can be 1 eV narrower in an ionic crystal."], "structure": {"origin_choice": 2, "cell": {"a": 4.645, "c": 7.874}, "sites": [["Cs", "2c", 0.25, 0.25, 0.346], ["Li", "2a", 0.75, 0.25, 0], ["Se", "2c", 0.25, 0.25, 0.8326]], "relaxed_in": "r²SCAN+rVV10", "starting_structure": "a calculated one, made by putting other elements into a structure from the Materials Project or the Crystallography Open Database and relaxing it with the learned potential PET-OMat"}, "values": {"band_gap_eV": 3.28, "gap_type": "direct", "valence_top_at": "Z", "conduction_bottom_at": "Z", "least_direct_gap_eV": 3.28, "band_gap_with_spin_orbit_eV": 3.14, "least_direct_gap_with_spin_orbit_eV": 3.14}, "ground_state": {"method": "r²SCAN+rVV10", "program": "dft", "energy_above_hull_meV_per_atom": 0, "band_gap_eV": 2.69, "magnetic_order": "none"}, "notes_on_the_results": {"notes": ["The remaining notes are on the crystal's structure and ground state.", "An estimate puts this formula's other structure higher. It rests on a stored DFT result in the DFT code's r²SCAN, shifted by a fit to the scale of the DFT code's r²SCAN+rVV10. Only the shift depends on a structure that a learned potential relaxed."]}, "run_times": {"this_property": ["HSE06 single point with band energies (6 atoms, 75 k-points, bands at 4 k-points): 12 s on 16 vCPUs (Intel Xeon).", "r²SCAN+SOC single point with band energies (6 atoms, 36 k-points, with a search for the band edges over many further k-points): 5 s on 16 vCPUs (Intel Xeon).", "HSE06+SOC single point with band energies (6 atoms, 75 k-points, bands at 1 k-point): 87 s on 16 vCPUs (Intel Xeon).", "r²SCAN single point, 2 runs (6 atoms): 5 s (75 k-points) and 7 s (216 k-points) on 4 vCPUs (Intel Xeon).", "r²SCAN single point with band energies, 2 runs (6 atoms, 75 k-points): 7 s (bands at 11 k-points) and 13 s (bands at 59 k-points) on 4 vCPUs (Intel Xeon).", "Together these used 30 vCPU-minutes."]}}